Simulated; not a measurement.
{"material": "amorphous SiO₂/largely crystalline HfO₂ with an oxide layer of 75% Ti and 25% In", "family": "dipole layers between amorphous silica and largely crystalline hafnia", "design": {"dopant": "In", "codopant": "Ti", "share": 75}, "added_cations_1e14_per_cm2": {"In": 1.81, "Ti": 5.44}, "method": "Learned potentials made this structure. NEP89 quenched the two films, and PET-MAD relaxed them, and then, with every mass set to 25 u, melted the middle of the stack at 5000 K, held it at 3200 K for 4.5 ps, cooled it to 1400 K in 9 ps and then to 100 K, and relaxed it. r²SCAN at 500 eV (PAW, Γ point, dipole correction) then relaxed it for up to 12 steps, towards 0.12 eV/Å. Atoms tagged 0 stayed where the potentials put them, and those tagged 2 moved as one body. The undoped stacks' and crystalline oxides' values were calculated beforehand in the DFT code, with the same PAW files. A threshold shift is the vacuum step of a blank, which is the same stack with a layer of HfO₂, less this stack's.", "check_against_measurements": "This method missed its check: for six elements, differences between mean shifts were 0.32 V off, where 0.25 was allowed and predicting no change gives 0.44. That supports a large change's direction, and not its size. The other quantities are unchecked. No measured shift was compared for In. Measured with Ti alone, in other stacks: about +0.25 V for 1 nm of its oxide (Maeng et al., Applied Physics Letters 96, 082905, 2010).", "limits": "There is no silicon channel, gate metal or fixed charge, and the layer was put at the interface by hand. The potentials have no explicit long-range electrostatics. PET-MAD's energies favour large dipoles more than r²SCAN's do, so it probably exaggerates differences between layers. The slab's free faces can set its gap. The melt's height is fixed by an assumed volume for each oxide, which the added thickness mostly repeats.", "note": "This is one small glass. Its step scatters from glass to glass by 0.6 to 1.2 V, depending on the layer, so only the mean of many is a prediction. A state's shares are as the DFT code divides it among the atoms, and another division would give other shares.", "zero_of_the_shifts": "The blank only adds HfO₂ to HfO₂, which should shift nothing, yet its vacuum step lies 0.26 ± 0.05 V from that of the stack with no layer, for an unknown cause. So the zero of these shifts is unsure by about that much, and those from the blank were mostly more negative than the measured ones. This layer's mean shift is negative from the blank and positive from the stack with no layer, so the calculation doesn't show which way it moves a threshold.", "threshold_shift_of_all_cells_V": {"mean": -0.133, "standard_error": 0.06, "cells": 127, "mean_from_the_stack_with_no_layer": 0.128}, "r2SCAN": {"vacuum_step_hafnia_less_silica_eV": -0.736, "slab_gap_eV": 2.859, "highest_filled_state_shares": {"O": 0.95, "Si": 0.0, "Hf": 0.04, "In": 0.0, "Ti": 0.0}, "lowest_empty_state_shares": {"O": 0.36, "Si": 0.02, "Hf": 0.03, "In": 0.29, "Ti": 0.29}, "threshold_shift_V": -0.06, "largest_force_left_eV_per_angstrom": 0.301, "dopants": {"In": {"effective_coordination_number": 3.68, "oxygen_bond_angstrom": 2.071, "share_of_its_oxygens_on_Si": 0.38, "share_of_its_oxygens_on_Hf": 0.5}, "Ti": {"effective_coordination_number": 4.47, "oxygen_bond_angstrom": 1.871, "share_of_its_oxygens_on_Si": 0.21, "share_of_its_oxygens_on_Hf": 0.71}}, "Si_O_Si_bridges": 43, "oxygens_on_one_Si": 10, "O_O_bonds": 0}, "structure_from_the_learned_potentials": {"cell_angstrom": [10.5, 10.5, 29.0], "elements": "O Si O O Si O O O Si O O O Si Si O O Si O O Si Si Si O O O O O O O Si Si O O Si O Si Si O Si O O O O O O O Si O O Si O Si O Si O Si O O O Si O O O Si O O Si Si O O O O O O Hf O O Hf O Hf O Hf O O Hf O O O O O O Hf O O Hf Hf O O Hf O Hf O O O O O O Hf Hf Hf O Hf O Hf Hf O Hf O O O O Hf O O O Hf Hf O O Hf O O O Hf O O Hf O O O Hf O O O O O In O Ti O O Ti O Ti In O Ti O Ti O O O Ti O O O O", "tags": "11101001111001111000000001101101110011010000100011111010011010010000101122212222121121212211212111112211211111222112112211221221122212111222122111111111111111111111111", "positions_angstrom": [[8.193, 7.218, 13.129], [10.358, 10.324, 11.224], [5.992, 6.22, 9.122], [5.727, 4.44, 7.387], [4.305, 8.214, 11.796], [9.86, 3.636, 5.987], [4.069, 10.345, 7.726], [7.538, 7.733, 10.568], [0.525, 4.1, 13.568], [6.779, 3.87, 9.719], [9.531, 0.498, 12.394], [3.89, 1.062, 5.383], [5.192, 7.603, 6.171], [8.066, 0.564, 13.105], [0.73, 4.697, 9.926], [3.166, 5.8, 9.254], [1.542, 5.989, 9.362], [2.062, 2.992, 5.736], [9.553, 6.292, 6.145], [6.739, 4.906, 8.544], [4.602, 10.347, 6.18], [10.162, 10.208, 6.613], [0.714, 2.523, 7.923], [4.682, 3.587, 5.299], [3.867, 2.398, 7.642], [5.758, 3.317, 15.3], [4.379, 1.889, 12.125], [0.279, 1.008, 5.816], [9.442, 2.695, 9.726], [8.403, 8.55, 9.462], [3.622, 2.554, 6.022], [1.185, 7.193, 10.435], [8.605, 3.325, 16.518], [7.048, 7.084, 11.993], [6.201, 0.14, 6.348], [4.479, 6.776, 9.015], [1.412, 7.846, 11.89], [0.536, 0.97, 10.323], [4.22, 1.172, 8.668], [5.486, 1.292, 9.766], [7.399, 4.626, 5.411], [4.439, 8.884, 5.473], [8.222, 4.952, 7.858], [5.248, 6.187, 5.376], [6.709, 2.877, 11.886], [1.017, 6.368, 7.852], [5.783, 4.693, 5.794], [9.318, 7.638, 8.481], [0.468, 7.461, 13.136], [10.124, 3.821, 10.737], [4.066, 9.723, 12.152], [5.79, 1.597, 11.414], [1.216, 9.508, 11.74], [8.778, 4.847, 6.311], [6.816, 0.43, 12.046], [7.301, 9.563, 6.851], [8.658, 9.953, 6.072], [8.061, 1.989, 13.893], [0.298, 3.299, 12.134], [10.303, 7.266, 7.236], [0.275, 8.954, 16.252], [10.142, 0.188, 8.167], [4.367, 7.405, 7.542], [7.237, 4.216, 11.224], [7.586, 9.566, 8.453], [0.325, 8.695, 6.583], [10.347, 1.604, 8.934], [0.586, 2.57, 6.308], [8.808, 4.637, 11.186], [6.732, 8.081, 6.448], [9.425, 9.352, 10.404], [4.346, 7.888, 10.201], [8.721, 9.4, 21.687], [5.221, 6.677, 21.886], [1.722, 8.151, 23.272], [0.799, 6.342, 15.51], [3.463, 1.756, 23.695], [10.468, 0.315, 22.165], [5.214, 4.148, 21.689], [10.468, 5.564, 22.172], [3.52, 8.094, 19.812], [5.223, 8.15, 23.276], [3.524, 5.357, 20.051], [8.58, 10.318, 18.112], [6.969, 0.313, 22.173], [1.799, 5.078, 13.352], [6.967, 1.753, 23.701], [10.206, 3.212, 18.714], [10.471, 9.446, 23.639], [1.719, 6.677, 21.884], [5.67, 7.761, 12.519], [8.731, 4.444, 19.511], [1.718, 1.427, 21.88], [8.937, 5.933, 18.063], [8.715, 2.9, 23.276], [3.487, 6.551, 18.465], [1.926, 2.677, 17.674], [7.436, 8.117, 19.3], [6.925, 1.158, 18.473], [2.873, 1.112, 9.526], [1.716, 2.899, 23.273], [6.974, 9.447, 23.649], [1.623, 5.548, 18.091], [3.534, 0.197, 16.209], [3.471, 7.007, 23.695], [3.273, 0.189, 20.04], [1.801, 10.489, 17.975], [3.359, 1.358, 18.356], [1.734, 9.298, 19.562], [5.24, 3.864, 19.551], [10.468, 1.752, 23.697], [3.469, 5.564, 22.17], [8.72, 6.677, 21.885], [0.074, 2.611, 16.674], [1.562, 3.992, 19.405], [8.718, 1.43, 21.883], [8.868, 9.762, 16.065], [2.136, 7.98, 17.697], [3.473, 9.449, 23.647], [10.472, 7.004, 23.7], [6.985, 0.958, 16.339], [7.274, 7.068, 17.427], [5.226, 9.398, 21.69], [5.219, 1.426, 21.887], [6.834, 5.288, 19.966], [8.722, 8.151, 23.273], [6.968, 5.562, 22.174], [10.497, 5.242, 20.159], [5.292, 7.432, 18.089], [3.468, 0.313, 22.17], [6.959, 4.195, 23.65], [1.725, 9.398, 21.686], [6.529, 5.85, 16.056], [5.215, 2.901, 23.275], [6.981, 0.005, 20.119], [10.475, 10.443, 20.115], [5.505, 8.862, 19.637], [8.71, 4.15, 21.692], [6.973, 7.003, 23.701], [1.716, 4.148, 21.69], [0.162, 6.955, 17.367], [10.461, 4.195, 23.646], [3.464, 4.198, 23.647], [3.344, 2.884, 19.75], [8.96, 7.402, 15.998], [3.666, 5.735, 15.333], [5.378, 9.971, 16.119], [6.96, 8.793, 16.409], [2.294, 6.51, 14.45], [10.344, 8.194, 19.04], [5.268, 10.269, 18.256], [2.078, 9.34, 16.359], [9.961, 0.916, 16.058], [8.976, 9.356, 19.651], [2.911, 0.675, 11.429], [5.212, 2.27, 18.172], [5.1, 4.836, 16.015], [8.105, 9.908, 14.226], [7.405, 2.557, 15.456], [9.659, 5.02, 13.844], [2.929, 7.431, 12.397], [4.663, 4.855, 17.827], [9.574, 6.754, 14.22], [6.571, 5.537, 11.845], [7.296, 2.876, 19.399], [2.734, 8.306, 15.04], [0.689, 3.204, 14.884]]}, "structure_after_r2SCAN": {"cell_angstrom": [10.5, 10.5, 29.0], "elements": "O Si O O Si O O O Si O O O Si Si O O Si O O Si Si Si O O O O O O O Si Si O O Si O Si Si O Si O O O O O O O Si O O Si O Si O Si O Si O O O Si O O O Si O O Si Si O O O O O O Hf O O Hf O Hf O Hf O O Hf O O O O O O Hf O O Hf Hf O O Hf O Hf O O O O O O Hf Hf Hf O Hf O Hf Hf O Hf O O O O Hf O O O Hf Hf O O Hf O O O Hf O O Hf O O O Hf O O O O O In O Ti O O Ti O Ti In O Ti O Ti O O O Ti O O O O", "tags": "11101001111001111000000001101101110011010000100011111010011010010000101122212222121121212211212111112211211111222112112211221221122212111222122111111111111111111111111", "positions_angstrom": [[8.233, 7.179, 13.058], [10.372, 10.286, 11.24], [5.99, 6.217, 9.118], [5.727, 4.44, 7.387], [4.307, 8.159, 11.781], [9.86, 3.636, 5.987], [4.069, 10.345, 7.726], [7.532, 7.71, 10.538], [0.237, 3.861, 13.562], [6.73, 3.86, 9.704], [9.533, 0.43, 12.432], [3.89, 1.062, 5.383], [5.192, 7.603, 6.171], [7.986, 0.404, 12.947], [0.779, 4.646, 9.911], [3.175, 5.802, 9.262], [1.548, 5.968, 9.347], [2.062, 2.992, 5.736], [9.553, 6.292, 6.145], [6.739, 4.906, 8.544], [4.602, 10.347, 6.18], [10.162, 10.208, 6.613], [0.714, 2.523, 7.923], [4.682, 3.587, 5.299], [3.867, 2.398, 7.642], [5.095, 2.654, 15.071], [4.539, 1.853, 12.052], [0.279, 1.008, 5.816], [9.402, 2.693, 9.66], [8.403, 8.55, 9.46], [3.622, 2.554, 6.022], [1.157, 7.174, 10.384], [7.857, 2.542, 16.665], [7.057, 7.056, 11.96], [6.201, 0.14, 6.348], [4.479, 6.776, 9.015], [1.449, 7.749, 11.861], [0.519, 0.954, 10.332], [4.22, 1.172, 8.668], [5.544, 1.336, 9.644], [7.399, 4.626, 5.411], [4.439, 8.884, 5.473], [8.222, 4.952, 7.858], [5.248, 6.187, 5.376], [6.876, 2.828, 11.815], [1.017, 6.368, 7.852], [5.783, 4.693, 5.794], [9.318, 7.638, 8.481], [0.6, 7.122, 13.07], [10.088, 3.825, 10.657], [4.028, 9.625, 12.312], [5.912, 1.602, 11.264], [1.191, 9.409, 11.773], [8.778, 4.847, 6.311], [6.904, 0.37, 11.724], [7.301, 9.563, 6.851], [8.658, 9.953, 6.072], [7.786, 1.716, 13.878], [0.104, 3.192, 12.061], [10.303, 7.266, 7.236], [-0.103, 8.624, 15.171], [10.142, 0.188, 8.167], [4.367, 7.405, 7.542], [7.274, 4.222, 11.178], [7.586, 9.566, 8.453], [0.325, 8.695, 6.583], [10.347, 1.604, 8.934], [0.586, 2.57, 6.308], [8.81, 4.735, 11.015], [6.732, 8.081, 6.448], [9.424, 9.339, 10.405], [4.38, 7.938, 10.166], [8.155, 8.688, 21.322], [4.656, 5.965, 21.521], [1.156, 7.439, 22.907], [0.525, 6.02, 15.474], [2.898, 1.043, 23.33], [9.902, -0.398, 21.8], [4.649, 3.435, 21.324], [9.902, 4.851, 21.808], [3.002, 7.384, 19.397], [4.658, 7.438, 22.911], [2.922, 4.667, 19.658], [8.012, 9.613, 17.749], [6.404, -0.399, 21.808], [1.677, 4.631, 13.477], [6.402, 1.04, 23.336], [9.714, 2.445, 18.563], [9.906, 8.734, 23.274], [1.154, 5.964, 21.519], [5.678, 7.716, 12.49], [8.126, 3.655, 19.157], [1.152, 0.715, 21.515], [8.307, 5.122, 17.66], [8.15, 2.187, 22.912], [2.979, 5.865, 18.02], [1.373, 2.022, 17.388], [6.918, 7.4, 18.914], [6.367, 0.442, 18.09], [2.912, 1.084, 9.588], [1.15, 2.187, 22.908], [6.409, 8.734, 23.284], [1.146, 4.764, 17.735], [2.925, -0.264, 15.99], [2.905, 6.295, 23.33], [2.711, -0.532, 19.64], [1.112, 9.832, 17.622], [2.791, 0.669, 17.963], [1.19, 8.591, 19.21], [4.735, 3.088, 19.26], [9.902, 1.04, 23.332], [2.904, 4.852, 21.806], [8.155, 5.965, 21.52], [-0.513, 2.047, 16.52], [1.097, 3.29, 19.14], [8.152, 0.718, 21.518], [8.365, 9.214, 15.702], [1.46, 7.369, 17.43], [2.908, 8.737, 23.282], [9.907, 6.292, 23.335], [6.409, 0.276, 15.962], [6.78, 6.493, 17.014], [4.661, 8.685, 21.326], [4.654, 0.714, 21.522], [6.299, 4.553, 19.655], [8.157, 7.438, 22.908], [6.403, 4.85, 21.809], [9.918, 4.648, 19.725], [4.805, 6.753, 17.69], [2.903, -0.399, 21.805], [6.393, 3.483, 23.285], [1.16, 8.686, 21.321], [6.122, 5.164, 15.684], [4.65, 2.189, 22.91], [6.447, -0.736, 19.746], [9.902, 9.738, 19.75], [4.964, 8.144, 19.255], [8.144, 3.437, 21.327], [6.407, 6.291, 23.336], [1.15, 3.436, 21.325], [-0.4, 6.051, 17.426], [9.895, 3.483, 23.281], [2.899, 3.486, 23.282], [2.829, 2.162, 19.443], [8.681, 7.034, 15.989], [3.167, 5.328, 15.665], [4.654, 9.15, 15.684], [6.419, 8.124, 15.86], [2.025, 6.122, 14.498], [9.771, 7.461, 18.809], [4.768, 9.507, 17.84], [1.487, 8.828, 16.051], [9.461, 0.356, 15.931], [8.374, 8.701, 19.327], [3.029, 0.626, 11.487], [4.658, 1.535, 17.841], [4.651, 4.228, 15.806], [7.801, 9.623, 13.87], [6.785, 1.964, 15.333], [9.511, 4.951, 13.731], [2.972, 7.3, 12.269], [4.306, 4.155, 17.584], [9.565, 6.696, 14.182], [6.577, 5.504, 11.836], [6.674, 2.087, 19.218], [2.79, 7.86, 15.05], [0.12, 2.869, 14.804]]}, "run_times": ["melt and quench of 2 cells with the learned potential PET-MAD, 64 runs (167 atoms): 2,274 to 6,223 s each on 4 vCPUs (AMD EPYC, Intel Xeon).", "r²SCAN relaxation, 128 runs (167 atoms): 106 to 886 s each on 16 vCPUs (AMD EPYC, Intel Xeon).", "HSE06 single point, 4 runs (167 atoms): 436 to 831 s each on 16 vCPUs (AMD EPYC, Intel Xeon)."]}